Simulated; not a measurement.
{"formula": "Zr2NiSb2", "space_group": "P6_3/mmc", "property": "Mössbauer parameters", "of": {"nucleus": "121Sb"}, "method": {"name": "r²SCAN", "program": "dft", "known_error": "In our tests its isomer shifts missed 16 measured ones by 0.5 mm/s on average, and its quadrupole couplings missed 83 measured ones of various elements, three of them Sb's, by 10% in the median."}, "notes": ["The parameters are for atoms at rest. Velocities are for the γ ray of 37.13 keV. The coupling is eQVzz, for the ground level's tabulated quadrupole moment Q of −543 mb (Stone, IAEA, INDC(NDS)-0833, 2021). A site's number counts its element's sites in the structure's order.", "The isomer shift is against InSb, from the density at the nucleus by a straight line that is fitted to the measured shifts of 16 sites. In our tests that line put InSb itself at +0.47 mm/s, and not at zero. How well it ranks similar crystals hasn't been tested.", "Spin–orbit coupling is left out, which can move the gradients at and beside Sb. In our tests it moved some heavy elements' by next to nothing, and Bi's in Bi₂Se₃ by over half."], "values": {"sites": {"Sb1": {"isomer_shift_mm_per_s": 1.57, "quadrupole_coupling_mm_per_s": -4.9, "Vzz_1e21_V_per_m2": 11.2, "asymmetry": 0, "Vzz_axis": "along c"}, "Sb2": {"isomer_shift_mm_per_s": 2.97, "quadrupole_coupling_mm_per_s": 1.15, "Vzz_1e21_V_per_m2": -2.63, "asymmetry": 0, "Vzz_axis": "along c"}}, "mean_isomer_shift_mm_per_s": 2.27}, "structure": {"cell": {"a": 4.233, "c": 13.369}, "sites": [["Zr", "4f", "1/3", "2/3", 0.617], ["Ni", "2b", 0, 0, 0.25], ["Sb", "2a", 0, 0, 0], ["Sb", "2c", "1/3", "2/3", 0.25]], "relaxed_in": "r²SCAN", "starting_structure": "a calculated one from the Alexandria database"}, "ground_state": {"method": "r²SCAN", "program": "dft", "energy_above_hull_meV_per_atom": 78, "magnetic_order": "none"}, "notes_on_the_results": {"notes": ["By Löwdin's projections, Sb1's valence shell holds 1.52 s and 3.80 p electrons, of which the p orbital along the axis of Vzz holds 1.21 electrons, and the two across it 1.29 each on average; Sb2's valence shell holds 1.48 s and 3.81 p electrons, of which the p orbital along the axis of Vzz holds 1.32 electrons, and the two across it 1.25 each on average. These counts move charge from anions to cations, so they compare only between sites with like neighbours, and to about 0.03 electron. In our tests an imbalance of under 0.2 electron followed the gradient poorly. In a few test crystals an s electron was worth about −19 mm/s of shift, and a p electron +1."]}, "run_times": {"this_property": ["r²SCAN single point with electric field gradients (10 atoms, 2,166 k-points): 15 s on 16 vCPUs (AMD EPYC).", "r²SCAN single point with electric field gradients (10 atoms, 1,125 k-points): 27 s on 4 vCPUs (AMD EPYC).", "r²SCAN single point (10 atoms, 576 k-points): 29 s on 4 vCPUs (AMD EPYC).", "Together these used 7.7 vCPU-minutes."]}}